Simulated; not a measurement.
{"formula": "LiLa4CuO8", "space_group": "Cmmm", "property": "phonon spectrum", "method": {"name": "harmonic phonons by finite displacements in r²SCAN", "program": "The DFT code for the forces and phonopy 4.13 for the interpolation, with our own scripts for the force constants and sums", "known_error": "In our tests of r²SCAN on insulators without moments, the highest optical frequency at Γ, without any longitudinal shift, was typically 1.3% from the measured one (91 crystals) and the entropy at 298 K 1.2% (62), with nine in ten within about 6 and 4%, but one soft polar mode was 30% too low."}, "notes": ["The force constants are from frozen waves at 6 distinct wavevectors, on a superlattice that is at least 10 Å across.", "The LO–TO splitting is from Born charges and ε∞ found by perturbation theory with r²SCAN.", "The optical frequencies at Γ are without the shift of the longitudinal modes.", "The sums over the modes are given whether or not the crystal survives to each temperature, and leave out anharmonicity and thermal expansion.", "An instability between the calculated wavevectors could be missed, as could a weak one to a uniform strain.", "The Debye temperature is that of a Debye spectrum with the same mean frequency, and can lie far from the usual one, which rests on the sound waves.", "The dispersion's lines are in the reciprocal axes of the conventional cell, and run from Γ up to the wave that doubles the primitive cell. A point with * is interpolated, which is least sure for the lowest branches, and can make a real mode imaginary. At ζ = 0 the longitudinal modes have their shift for that direction.", "Wavevectors q are in the reciprocal axes of the conventional cell. After ≡ comes the shortest equivalent one.", "The remaining notes are on the crystal's structure and ground state.", "In our tests on oxides and fluorides of Cu or Ag that is beyond divalent, the gap in r²SCAN was typically 45 to 65% narrower than HSE06's, which may itself be too wide."], "caution": "Some of these results are doubtful; see the notes after them.", "structure": {"cell": {"a": 5.267, "b": 13.195, "c": 5.259}, "sites": [["Li", "2a", 0, 0, 0], ["La", "4i", 0, 0.3609, 0], ["La", "4j", 0, 0.1377, 0.5], ["Cu", "2c", 0.5, 0, 0.5], ["O", "4i", 0, 0.1785, 0], ["O", "4j", 0, 0.3149, 0.5], ["O", "8o", 0.2578, 0, 0.2561]], "relaxed_in": "r²SCAN", "starting_structure": "a measured one from the Crystallography Open Database"}, "values": {"has_imaginary_modes": null, "highest_frequency_cm-1": 742, "optical_frequencies_at_gamma_cm-1": [26, 85, 86, 87, 115, 117, 121, 123, 128, 152, 156, 166, 167, 177, 185, 199, 200, 228, 232, 236, 242, 262, 274, 284, 307, 317, 352, 398, 417, 419, 421, 509, 515, 517, 519, 554, 697, 699, 701], "highest_longitudinal_frequency_at_gamma_cm-1": 733, "frequencies_at_zone_boundary_cm-1": {"q = (1, 0, 0) ≡ (0, 1, 0)": [18, 56, 58, 80, 82, 90, 113, 120, 122, 133, 137, 148, 148, 153, 160, 164, 166, 173, 182, 186, 220, 243, 243, 245, 260, 273, 307, 317, 358, 388, 415, 418, 421, 501, 513, 517, 519, 554, 561, 697, 699, 701], "q = (1, 0, 1/2) ≡ (0, 1, 1/2)": [58, 66, 86, 92, 98, 100, 112, 121, 124, 138, 143, 148, 151, 164, 173, 188, 188, 214, 227, 231, 251, 256, 260, 261, 275, 281, 284, 379, 384, 387, 404, 408, 410, 440, 474, 475, 486, 541, 624, 651, 708, 740], "q = (1/2, 1/2, 1/2)": [70, 72, 81, 81, 83, 107, 114, 122, 138, 150, 151, 159, 186, 201, 204, 209, 212, 214, 225, 236, 255, 255, 265, 275, 304, 313, 335, 342, 348, 387, 393, 409, 434, 447, 458, 462, 530, 534, 645, 658, 688, 689], "q = (0, 0, 1/2)": [74, 91, 92, 96, 98, 98, 109, 113, 114, 123, 130, 153, 161, 171, 172, 184, 186, 207, 224, 242, 245, 254, 259, 289, 291, 294, 296, 307, 325, 357, 384, 403, 446, 464, 477, 485, 490, 543, 624, 651, 708, 742], "q = (1/2, 1/2, 0)": [75, 85, 87, 91, 101, 103, 103, 106, 131, 132, 137, 140, 159, 170, 179, 182, 194, 197, 230, 239, 248, 258, 259, 262, 272, 287, 294, 344, 350, 389, 389, 393, 450, 451, 468, 487, 492, 535, 622, 651, 709, 742]}, "dispersion_cm-1": {"(ζ, 0, 0)": {"ζ = 0": [0, 0, 0, 26, 85, 86, 87, 115, 117, 123, 128, 152, 156, 166, 167, 175, 185, 197, 199, 228, 232, 236, 242, 262, 274, 284, 303, 307, 317, 352, 398, 417, 421, 460, 509, 515, 519, 541, 554, 697, 701, 733], "ζ = 1/2*": [63, 83, 91, 91, 103, 104, 106, 115, 124, 129, 135, 145, 155, 168, 179, 179, 198, 207, 232, 234, 236, 257, 262, 272, 280, 283, 296, 318, 363, 389, 395, 404, 424, 464, 467, 487, 492, 535, 622, 651, 709, 742], "ζ = 1": [18, 56, 58, 80, 82, 90, 113, 120, 122, 133, 137, 148, 148, 153, 160, 164, 166, 173, 182, 186, 220, 243, 243, 245, 260, 273, 307, 317, 358, 388, 415, 418, 421, 501, 513, 517, 519, 554, 561, 697, 699, 701]}, "(0, ζ, 0)": {"ζ = 0": [0, 0, 0, 26, 85, 86, 87, 115, 117, 121, 124, 128, 152, 156, 166, 177, 184, 199, 200, 221, 228, 232, 236, 242, 262, 274, 307, 317, 352, 397, 417, 419, 421, 493, 515, 517, 519, 554, 561, 697, 699, 701], "ζ = 1/2*": [36, 38, 61, 65, 80, 84, 85, 117, 118, 124, 126, 131, 151, 161, 166, 166, 179, 187, 188, 207, 221, 239, 241, 258, 259, 261, 313, 313, 366, 385, 414, 419, 421, 497, 514, 517, 519, 554, 561, 697, 699, 701], "ζ = 1": [18, 56, 58, 80, 82, 90, 113, 120, 122, 133, 137, 148, 148, 153, 160, 164, 166, 173, 182, 186, 220, 243, 243, 245, 260, 273, 307, 317, 358, 388, 415, 418, 421, 501, 513, 517, 519, 554, 561, 697, 699, 701]}, "(0, 0, ζ)": {"ζ = 0": [0, 0, 0, 26, 85, 86, 87, 115, 121, 123, 123, 152, 156, 166, 167, 177, 185, 196, 200, 228, 232, 236, 242, 262, 274, 284, 296, 314, 317, 352, 398, 417, 419, 461, 509, 515, 517, 542, 554, 699, 701, 731], "ζ = 1/4*": [51, 58, 77, 83, 91, 92, 93, 113, 121, 122, 126, 155, 158, 166, 174, 178, 198, 210, 210, 223, 229, 241, 251, 275, 279, 290, 302, 311, 322, 354, 404, 409, 416, 470, 495, 497, 498, 543, 587, 682, 705, 737], "ζ = 1/2": [74, 91, 92, 96, 98, 98, 109, 113, 114, 123, 130, 153, 161, 171, 172, 184, 186, 207, 224, 242, 245, 254, 259, 289, 291, 294, 296, 307, 325, 357, 384, 403, 446, 464, 477, 485, 490, 543, 624, 651, 708, 742]}}, "density_of_states": {"bin_width_cm-1": 40, "percent_of_modes": [0, 5, 13, 11, 11, 8, 11, 5, 3, 6, 5, 5, 5, 3, 1, 1, 2, 4, 1]}, "mean_frequency_cm-1": 290, "mean_frequency_by_element_cm-1": {"Li": 415, "La": 133, "Cu": 309, "O": 350}, "debye_temperature_of_the_mean_frequency_K": 556, "widest_gap_cm-1": 0, "zero_point_energy_meV_per_atom": 53.9, "vibrational_free_energy_meV_per_atom": {"50 K": 54, "100 K": 51, "200 K": 39, "298 K": 18, "600 K": -84, "1000 K": -277}, "vibrational_entropy_J_per_K_mol_atoms": {"50 K": 1.9, "100 K": 6.9, "200 K": 16.6, "298 K": 24.2, "600 K": 39.9, "1000 K": 52.2}, "isochoric_heat_capacity_J_per_K_mol_atoms": {"50 K": 4.3, "100 K": 10.4, "200 K": 17.4, "298 K": 20.6, "600 K": 23.6, "1000 K": 24.5}, "isochoric_specific_heat_at_298_K_J_per_g_K": 0.383, "mean_on_site_force_constant_N_per_m": {"Li": 82, "La": 181, "Cu": 488, "O": 143}, "rms_displacement_along_one_axis_at_298_K_Å": null, "rms_displacement_along_one_axis_at_0_K_Å": null, "rms_displacement_by_axis_at_298_K_Å": null}, "measured": ["Measured on La2Li0.5Cu0.5O4 (alloy, I4/mmm): highest zone-centre phonon 710 cm⁻¹ (infrared transmission of powder in KBr)."], "ground_state": {"method": "r²SCAN", "program": "dft", "energy_above_hull_meV_per_atom": 0, "magnetic_order": "none"}, "notes_on_the_results": {"notes": ["The zone's boundary is listed only where a wave doubles the cell. The softest mode there has 75% of its kinetic energy on O and 25% on La, and moves the atoms mostly along a. O moves furthest.", "The spectrum has no gap wider than 6 cm⁻¹.", "A mode at Γ or on the zone's boundary is too soft, beside the calculation's noise, to be sure of its frequency or that it's real, so the displacements are unsettled and may be far off, and the sums at 50 to 200 K are less sure than the rest.", "The remaining notes are on the crystal's structure and ground state.", "Learned potentials relaxed some other structures of this formula and put them higher, and DFT didn't calculate them, so one may still be lower."]}, "run_times": {"this_property": ["r²SCAN single point (14 atoms, 192 k-points): 23 s on 4 vCPUs (AMD EPYC).", "r²SCAN single point, 63 runs: from 12 s (14 atoms, 192 k-points) to 38 s (28 atoms, 96 k-points) on 16 vCPUs (AMD EPYC), summing to 28 min.", "r²SCAN DFPT permittivity and Born charges with their ground state (14 atoms, 120 k-points, further k-points of its own for the field's response): 33 s on 16 vCPUs (AMD EPYC).", "phonopy, phonon spectrum and thermal properties from given force constants (14 atoms): 9 s on 4 vCPUs (Intel Xeon).", "phonopy, phonon density of states from given force constants (14 atoms): 5 s on 4 vCPUs (Intel Xeon).", "phonopy, phonon dispersion from given force constants (14 atoms): 2 s on 4 vCPUs (Intel Xeon).", "Together these used 7.6 vCPU-hours."]}}